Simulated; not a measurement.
{"formula": "Cs2NpSnTe4", "space_group": "P2/m", "property": "orbital make-up of the electronic states", "method": {"name": "r²SCAN+rVV10, with Löwdin's projections of the states", "program": "our DFT code", "known_error": "In our tests on 61 crystals, our DFT code and VASP agreed within 0.05 eV on a centre and 1 point on a share nine times in ten, but another choice of orbitals often changes a share by 10 to 60% of itself, and typically moves a centre by 0.1 eV, or by 0.3 for an early metal's d and 0.7 for a metal's p."}, "notes": ["Our DFT code projects the states on free atoms' orbitals, made orthogonal by Löwdin's method, and our own script averages over energy, so counts and shares are approximate.", "A shell's centre is the mean energy of the middle 80% of its filled states, over all its element's atoms, and its marks are the means around their 10% and 90% points. Its count includes its share of the bonds, so a formally empty shell has one too.", "Energies are from the valence-band top, and states are counted down to −12 eV, or −17 for Cs 5p, Np 6d, Sn 5s, Sn 5p, Te 5s and Te 5p. A shell may have gaps between its marks, so its centre is a mean and needn't be a level. Weight in a distant band can pull a mark far out, and the centre too.", "In reality the 5f states of Np are much changed by spin–orbit coupling and by correlation, which are left out, so their figures are only a rough guide.", "The shares of the highest filled and the lowest empty state are means over any states that are degenerate with them. Those within 0.3 eV can differ, since a flatter band nearby can outweigh that state.", "The rest of the states lies in shells that aren't named, such as most elements' outer s, or in no orbital, as between the atoms. Most metals' empty p shells aren't projected on, so their neighbours' counts and shares take in part of that weight.", "The empty d shell of Cs isn't projected on, so the other atoms' shares take in part of that weight.", "The d shell of Np is wide enough to take in part of the neighbours' states, so its weight in the filled states can be too high.", "These states are calculated without spin–orbit coupling, which would split Cs 5p, Sn 5p and Te 5p.", "The remaining notes are on the crystal's structure and ground state.", "A partly filled 5f shell has several states in r²SCAN, and a calculation can end in one that is up to 0.1 eV per atom above the lowest, with another gap and another ranking of the magnetic orders.", "The ground state's moments on neptunium are the spins alone, without the orbital moments that spin–orbit coupling brings. The real moments on neptunium, and their order, may be quite different, or they may vanish.", "r²SCAN+rVV10 can choose the wrong magnetic order, or give one to a crystal that really has none."], "caution": "The crystal's structure or ground state is in some doubt; see the notes after the results.", "structure": {"cell": {"a": 8.035, "b": 4.588, "c": 9.091, "beta": 106.37}, "sites": [["Cs", "1a", 0, 0, 0], ["Cs", "1e", 0.5, 0.5, 0], ["Np", "1f", 0, 0.5, 0.5], ["Sn", "1g", 0.5, 0, 0.5], ["Te", "2m", 0.2227, 0, 0.6887], ["Te", "2n", 0.258, 0.5, 0.3115]], "relaxed_in": "r²SCAN+rVV10", "starting_structure": "a calculated one from the Alexandria database"}, "values": {"filled_shells": {"Cs 5p": {"electrons_per_atom": 6.0, "centre_eV": -9.11, "lower_mark_eV": -9.5, "upper_mark_eV": -8.8}, "Np 6d": {"electrons_per_atom": 2.3, "centre_eV": null, "lower_mark_eV": null, "upper_mark_eV": -1.0}, "Np 5f": {"electrons_per_atom": 4.0, "centre_eV": -1.28, "lower_mark_eV": -1.9, "upper_mark_eV": -0.6}, "Sn 5s": {"electrons_per_atom": 1.9, "centre_eV": -5.54, "lower_mark_eV": -8.7, "upper_mark_eV": -0.3}, "Sn 5p": {"electrons_per_atom": 1.9, "centre_eV": null, "lower_mark_eV": null, "upper_mark_eV": -1.6}, "Te 5s": {"electrons_per_atom": 1.7, "centre_eV": -10.56, "lower_mark_eV": -11.1, "upper_mark_eV": -8.7}, "Te 5p": {"electrons_per_atom": 4.6, "centre_eV": -1.95, "lower_mark_eV": -3.5, "upper_mark_eV": -0.8}}, "shares_within_0.3_eV_of_the_valence_band_top_percent": {"Te 5p": 50, "Np 5f": 22, "Sn 5s": 17, "Np 6d": 7, "Sn 5p": 1, "Te 5s": 1, "the rest": 3}, "shares_within_0.3_eV_of_the_conduction_band_bottom_percent": {"Np 5f": 73, "Te 5p": 18, "Np 6d": 3, "Sn 5s": 2, "Sn 5p": 1, "the rest": 3}, "shares_of_the_highest_filled_state_percent": {"Te 5p": 52, "Np 5f": 25, "Sn 5s": 19, "Te 5s": 1, "the rest": 3}, "shares_of_the_lowest_empty_state_percent": {"Np 5f": 76, "Te 5p": 14, "Sn 5s": 3, "Np 6d": 3, "Sn 5p": 1, "the rest": 2}}, "ground_state": {"method": "r²SCAN+rVV10", "program": "our DFT code", "energy_above_hull_meV_per_atom": 54, "magnetic_order": "antiferromagnetic"}, "notes_on_the_results": {"notes": ["Part of Np 6d lies far down, among the s bands, which pull its lower mark down to −10.5 eV, and can pull its centre too, which comes out at −3.18 eV, so neither is given as a value.", "Part of Sn 5p lies far down, among the s bands, which pull its lower mark down to −10.0 eV, and can pull its centre too, which comes out at −3.42 eV, so neither is given as a value.", "The highest energy at which Cs 5p holds most of the states is −8.70 eV, and the next band begins 1.80 eV above that.", "The remaining notes are on the crystal's structure and ground state.", "In r²SCAN+rVV10, a gap as narrow as this crystal's is often half the real one, or less."]}, "run_times": {"this_property": ["Our DFT code, r²SCAN+rVV10 single point with density of states (16 atoms, 63 k-points, 288-point k-mesh for the density of states, spin-polarised): 4.4 min on 16 vCPUs (Intel Xeon)."]}}